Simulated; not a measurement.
{"formula": "GdSbTe3", "space_group": "R3m", "property": "Bader charges", "method": {"name": "r²SCAN+rVV10, with Bader's analysis of the density", "program": "our DFT code", "known_error": "In our tests on over 100 crystals, our DFT code's and VASP's mean charges of an element differed by 0.01 e in the median, and by about 0.3 e at most, in perchlorates, where our DFT code's match a calculation with all the electrons."}, "notes": ["Sites are numbered by element in the order of the structure's list, and are given only where an element's atoms differ by 0.05 e or more.", "A Bader charge is not an oxidation state: in a salt it's usually smaller, and in an alloy it also counts how the atoms share the space.", "Our own script averages the atoms' charges, and gives any maximum of the density on a bond between two like atoms of a non-metal or metalloid to those atoms.", "The values leave out spin–orbit coupling.", "The remaining notes are on the crystal's structure and ground state.", "Without spin–orbit coupling, a narrow gap in r²SCAN+rVV10 of a compound of Sb, Te, Hg or Tl can be too wide as well as too narrow.", "With spin–orbit coupling a gap in r²SCAN+rVV10 is usually too narrow, so it needn't be nearer the real one than the gap without.", "r²SCAN+rVV10 can choose the wrong magnetic order, or give one to a crystal that really has none."], "caution": "The crystal's structure or ground state is in some doubt; see the notes after the results.", "structure": {"cell": {"a": 4.332, "c": 31.125}, "sites": [["Gd", "3a", 0, 0, 0], ["Sb", "3a", 0, 0, 0.2027], ["Te", "3a", 0, 0, 0.3872], ["Te", "3a", 0, 0, 0.6035], ["Te", "3a", 0, 0, 0.8172]], "relaxed_in": "r²SCAN+rVV10", "starting_structure": "a calculated one, made by putting other elements into a structure from the Materials Project or the Crystallography Open Database and relaxing it with the learned potential PET-OMat"}, "values": {"mean_charges_e": {"Gd": 1.69, "Sb": 0.63, "Te": -0.77}, "charges_of_unlike_sites_e": {"Te1": -1.06, "Te2": -0.98, "Te3": -0.28}, "mean_basin_volumes_Å3": {"Gd": 18.9, "Sb": 26.4, "Te": 41.1}}, "ground_state": {"method": "r²SCAN+rVV10", "program": "our DFT code", "energy_above_hull_meV_per_atom": 36, "magnetic_order": "antiferromagnetic", "kind_of_order_is_decided_in_this_method": false}, "notes_on_the_results": {"notes": ["The remaining notes are on the crystal's structure and ground state.", "The magnetic order is undecided, since the lowest states are too close to rank with confidence.", "The ground state's band edges weren't searched for again with spin–orbit coupling, so its gap with that may be too wide."]}, "run_times": {"this_property": ["Our DFT code, r²SCAN+rVV10 single point with Bader charges (20 atoms, 128 k-points, spin-polarised): 4.6 min on 16 vCPUs (Intel Xeon)."]}}